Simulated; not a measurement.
{"formula": "Hf4RuRh3", "space_group": "P4/mmm", "property": "Mössbauer parameters", "of": {"nucleus": "99Ru"}, "method": {"name": "r²SCAN", "program": "dft", "known_error": "In our tests its isomer shifts missed 11 measured ones by 0.06 mm/s on average, of a range of 1.9."}, "notes": ["The parameters are for atoms at rest. Velocities are for the γ ray of 89.4 keV. The coupling is eQVzz, for the excited level's tabulated quadrupole moment Q of +231 mb (Stone, IAEA, INDC(NDS)-0833, 2021).", "The isomer shift is against Ru metal, from the density at the nucleus by a straight line that is fitted to the measured shifts of 11 sites. Four of those are complex ions, which we calculated in salts of our own choice. We haven't compared this nucleus's calculated couplings with measured ones.", "Spin–orbit coupling is left out, which can move the gradients at and beside Hf. In our tests it moved some heavy elements' by next to nothing, and Bi's in Bi₂Se₃ by over half."], "structure": {"cell": {"a": 3.265, "c": 12.843}, "sites": [["Hf", "2g", 0, 0, 0.1248], ["Hf", "2g", 0, 0, 0.3752], ["Ru", "1c", 0.5, 0.5, 0], ["Rh", "1d", 0.5, 0.5, 0.5], ["Rh", "2h", 0.5, 0.5, 0.2505]], "relaxed_in": "r²SCAN", "starting_structure": "a guess, made by putting other elements into a known structure and scaling its cell"}, "values": {"sites": {"Ru": {"isomer_shift_mm_per_s": -0.11, "quadrupole_coupling_mm_per_s": 0.02, "Vzz_1e21_V_per_m2": 0.27, "asymmetry": 0, "Vzz_axis": "along c"}}}, "ground_state": {"method": "r²SCAN", "program": "dft", "energy_above_hull_meV_per_atom": 57, "magnetic_order": "none"}, "notes_on_the_results": {"notes": ["By Löwdin's projections, Ru's d orbitals hold 7.43 electrons, and dxy + dx²−y² − (dxz + dyz)/2 − dz² is −0.04, with z along the axis of Vzz. These counts move charge from anions to cations, so they compare only between sites with like neighbours, and to about 0.03 electron. A positive imbalance makes Vzz more positive, but uneven p orbitals, which aren't counted, often outweigh it."]}, "run_times": {"this_property": ["r²SCAN single point with electric field gradients (8 atoms, 2,888 k-points): 32 s on 16 vCPUs (Intel Xeon).", "r²SCAN single point with electric field gradients (8 atoms, 1,350 k-points): 74 s on 4 vCPUs (Intel Xeon).", "r²SCAN single point (8 atoms, 676 k-points): 32 s on 4 vCPUs (AMD EPYC).", "Together these used 16 vCPU-minutes."]}}